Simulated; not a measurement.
{"property": "core-level binding energies and their shifts (XPS)", "surface": "4H-SiC(0001), with one OH on each top Si atom", "species": "AlEt3 (triethylaluminium), adsorbed whole. Its Al is bonded to 1 O of the surface.", "structure_from": "r²SCAN+rVV10 in our DFT code relaxed it, after a search with a learned potential. It's the lowest structure found in which the adsorbate stays whole, and its reactions, which may lead lower, weren't searched for. In that functional it lies at -0.95 eV from the clean slab and the free adsorbate.", "series": ["Core levels after adsorption of compounds of Al on 4H-SiC(0001), with one OH on each top Si atom, changing the ligands", "Core levels after adsorption of AlEt3 on hydroxylated (0001) faces of semiconductors, changing the compound"], "slab": "The slab was cut from the bulk crystal, with 4 bilayers and an H-capped back. The lowest bilayer and its H are held. The best arrangements from annealing with the learned potential PET-MAD-S were at most 0.01 eV lower in DFT. Here its cell has 54 C, 48 Si, 39 H, 12 O and Al in all, on 0.98 nm², which makes 1.02 of the added species per nm². The full, ordered layer is an idealised ending. It ends on a hexagonally stacked bilayer, which is one of this polytype's two sorts of terrace.", "definition": "A binding energy is the energy that takes one electron out of that atom's core shell, with the other electrons relaxed and the nuclei held, as in the main line of an X-ray photoelectron spectrum (XPS). It counts from the clean face's vacuum level, with the substrate's own lines held where they are on the clean face, as spectra are aligned in practice. A measured spectrum counts from the sample's Fermi level, and so lies several eV lower, so it's the distances between the lines here, the substrate's included, that compare with one. A shift is this line less the other, so that a positive one is a higher binding energy. Its initial-state part is the change in the depth of the shell's Kohn–Sham level without a hole, and its final-state part is the rest, which is negative where the hole is better screened. Satellites, multiplets and vibrations are left out.", "method": "Plane-wave PAW DFT in VASP 6.6.1, in r²SCAN, HSE06 and PBEsol, all on that one structure, with a cutoff of 450 eV, real-space projectors, Gaussian smearing of 0.05 eV, the Γ point, and the Coulomb kernel cut off across the vacuum. The PAW files are C, Si_GW, H, O and Al_GW. Each energy is the difference of two self-consistent total energies, with and without the hole (ΔSCF). The hole is spherical and has no spin, and the rest of the core is frozen. The runs have no spin. The electron leaves the slab. Our own classical correction turns the thin slab, with a hole in every cell, into a thick solid with one hole. It treats the hole as a charge in a layered dielectric (after Komsa and Pasquarello, Phys. Rev. Lett. 110, 095505, 2013), whose permittivity is the slab's own answer to a field in r²SCAN. With a hole the bands' fillings are held, with few or no empty bands, so VASP's warnings of too few bands and of their order are expected. The energy is minimised until a step gains under 3 meV, or for at most 16 steps (twice, if those still gain over 30), in PBEsol from the ground state's orbitals, and then in each other functional from the last one's. That aims at the state which grows out of the ground state, though where the hole pulls an empty level down, electrons can drift into it. Charges are Bader's, from critic2, and count the hole's own. They're only a rough guide to a shift, since a hole makes its atom's basin swell, and the border between two atoms of one element moves easily. So a species' gain of Bader electrons overstates what the hole draws from the slab, most of all where its atom is bonded to the surface. A bond here is a distance within about 0.4 Å of the sum of two covalent radii.", "scale": "The calculation gives only differences, so each functional is made to match one measured line of each element, which no shift depends on: Al 2p3/2 at 72.7 eV from the Fermi level in aluminium (as given by Preobrajenski et al., 2021), with HSE06 made to match r²SCAN on AlCl3 gas instead; C 1s at 290.84 eV in CH4 gas (as given by Wang and Chong, 2025); O 1s at 539.9 eV in H2O gas (as given by Ozaki et al., 2016); Si 2p3/2 at 107.1 eV in SiH4 gas (our estimate from the 107.3 eV that Ozaki et al., 2016 give for Si 2p, which we take for the doublet's centre). ", "known_errors": "Our lab check was on bare and ended faces of Si, Ge, diamond and SiC, small organic molecules on Si and Ge, and bare III–V faces. r²SCAN missed 31 measured shifts between two lines of one element in one sample by 0.12 eV on average, or 25% of their mean size (HSE06 by 0.12 eV and PBEsol by 0.14 eV), and by 0.6 at most, and had the right sign in 24 of the 25 of 0.2 eV or more. It missed 6 distances between lines of unlike elements by 0.17 eV on average, or 0.06% (HSE06 by 0.16 eV and PBEsol by 0.24 eV), and by 0.3 at most. In a change of those from one species or surface to another it missed by 0.23 eV, or 25% of the changes' mean size. That met our own marks. It had no case like this one, with such a species on this sort of substrate, so these values' errors may be larger. The scale of Al is set in a metallic crystal, and carries over to other materials less well. On such scales r²SCAN's binding energies of gases were off from measurements by -0.1 to +0.1 eV for Sn, -1.2 to -0.3 eV for Ti, -1.1 to -0.3 eV for Cr, +0.3 to +0.4 eV for Fe and +0.2 to +0.9 eV for Co (at most 0.3%), and no other element was tested. A distance between such a line and another element's has that error too, and shifts between like compounds should be surer. On the molecules by which we chose the PAW files, r²SCAN's shifts differed on average from those of all-electron PySCF, whose whole core relaxes, by 0.15 eV for Al (6%; 6 molecules; 0.09 eV in the final-state part alone), 0.05 eV for C (1%; 10 molecules; 0.03 eV in the final-state part alone), 0.03 eV for O (2%; 8 molecules; 0.05 eV in the final-state part alone) and 0.18 eV for Si (7%; 6 molecules; 0.11 eV in the final-state part alone). In tests on a few insulators and semiconductors, a line moved by 0.03 eV on average and 0.16 at most with the holes twice as far apart, at the same coverage (21 holes, in PBEsol); by 0.03 eV on average and 0.10 at most with a thicker slab (9 holes, in PBEsol); by 0.01 eV on average and 0.08 at most with a finer k-mesh (15 holes, in PBEsol); by 0.03 eV on average and 0.13 at most with a cutoff of 600 eV and exact projectors (9 holes, in r²SCAN). Between our thin slabs of one compound, the distance of the substrate's own lines from each other varies by up to about 0.4 eV (0.7 in SrTiO₃). No shift of a surface species from a free molecule was checked against measurements, and such a one also has the error of the face's vacuum level. The lines are for this coverage, and include the field of the species in the other cells. In three PBEsol tests outside metals, a quarter of the coverage moved a line by 0.14 to 0.37 eV, or 14 to 27% of the species' change to the vacuum level. A line also depends on its structure: bonds 0.02 Å shorter moved one molecule's Hf 4f by 0.22 eV.", "substrate": {"about": "Its own lines are of a hole on one atom near the clean slab's middle, which is only 6 Å under its outermost atoms, moved by their initial-state shifts to the mean of that element's atoms there.", "binding_energy_eV": {"Si 2p3/2": {"r²SCAN": 105.33, "HSE06": 105.47, "PBEsol": 105.29}, "C 1s": {"r²SCAN": 287.65, "HSE06": 287.85, "PBEsol": 287.87}}, "electronic_permittivity_in_the_slab's_middle_in_r²SCAN": 6.6, "change_of_the_vacuum_level_from_the_clean_face's_in_r²SCAN_eV": 0.68}, "lines": [{"line": "Al 2p3/2", "atom": "Al1", "which_is": "Al in AlEt3, bonded to 3 C, and to O of the surface", "atoms_like_it_with_itself": 1, "bond_lengths_ang": {"C": [1.98, 1.99, 2.0], "surface O": [2.06]}, "height_over_the_clean_face's_outermost_heavy_atom_ang": 2.1, "binding_energy_eV": {"r²SCAN": 76.96, "HSE06": 76.93, "PBEsol": 76.9}, "shifts": [{"from": "free AlEt3's Al bonded to 3 C", "eV": {"r²SCAN": -1.94, "HSE06": -1.95, "PBEsol": -1.98}, "initial-state_part_in_r²SCAN_eV": -0.73, "final-state_part_in_r²SCAN_eV": -1.21}], "in_r²SCAN": {"bader_charge_without_and_with_the_hole_e": [2.29, 2.31], "species'_gain_of_bader_electrons_with_the_hole": 0.14, "correction_for_the_hole's_images_already_included_eV": 3.93}}, {"line": "C 1s", "atom": "C2", "which_is": "C in AlEt3, bonded to 2 H, C and Al", "atoms_like_it_with_itself": 3, "bond_lengths_ang": {"H": [1.1, 1.1], "C": [1.54], "Al": [1.99]}, "height_over_the_clean_face's_outermost_heavy_atom_ang": 2.7, "binding_energy_eV": {"r²SCAN": 287.57, "HSE06": 287.61, "PBEsol": 287.71}, "shifts": [{"from": "the substrate's own line", "eV": {"r²SCAN": -0.08, "HSE06": -0.24, "PBEsol": -0.15}, "initial-state_part_in_r²SCAN_eV": -1.59, "final-state_part_in_r²SCAN_eV": 1.51}, {"from": "free AlEt3's C bonded to 2 H, C and Al", "eV": {"r²SCAN": -1.79, "HSE06": -1.78, "PBEsol": -1.77}, "initial-state_part_in_r²SCAN_eV": -0.73, "final-state_part_in_r²SCAN_eV": -1.06}], "in_r²SCAN": {"bader_charge_without_and_with_the_hole_e": [-0.6, -1.29], "species'_gain_of_bader_electrons_with_the_hole": 0.08, "range_of_the_like_atoms'_initial-state_shifts_from_this_one_eV": [-0.14, 0.19], "correction_for_the_hole's_images_already_included_eV": 4.0}}, {"line": "C 1s", "atom": "C3", "which_is": "C in AlEt3, bonded to 3 H and C", "atoms_like_it_with_itself": 3, "bond_lengths_ang": {"H": [1.09, 1.09, 1.09], "C": [1.54]}, "height_over_the_clean_face's_outermost_heavy_atom_ang": 2.9, "binding_energy_eV": {"r²SCAN": 288.68, "HSE06": 288.69, "PBEsol": 288.72}, "shifts": [{"from": "the substrate's own line", "eV": {"r²SCAN": 1.02, "HSE06": 0.84, "PBEsol": 0.85}, "initial-state_part_in_r²SCAN_eV": -0.96, "final-state_part_in_r²SCAN_eV": 1.98}, {"from": "free AlEt3's C bonded to 3 H and C", "eV": {"r²SCAN": -1.67, "HSE06": -1.66, "PBEsol": -1.65}, "initial-state_part_in_r²SCAN_eV": -0.58, "final-state_part_in_r²SCAN_eV": -1.09}], "in_r²SCAN": {"bader_charge_without_and_with_the_hole_e": [0.06, -1.06], "species'_gain_of_bader_electrons_with_the_hole": 0.07, "range_of_the_like_atoms'_initial-state_shifts_from_this_one_eV": [-0.09, 0.06], "correction_for_the_hole's_images_already_included_eV": 4.02}}, {"line": "O 1s", "atom": "O4", "which_is": "surface O bonded to H and Si, and to Al of the species", "atoms_like_it_with_itself": 1, "bond_lengths_ang": {"H": [1.0], "Si": [1.71], "species Al": [2.06]}, "hydrogen_bonds": ["donated to O, 1.75 Å from the H"], "height_over_the_clean_face's_outermost_heavy_atom_ang": 0.1, "binding_energy_eV": {"r²SCAN": 537.27, "HSE06": 537.24, "PBEsol": 537.15}, "in_r²SCAN": {"bader_charge_without_and_with_the_hole_e": [-1.56, -0.98], "correction_for_the_hole's_images_already_included_eV": 3.54}}], "agreement_of_the_functionals": {"shifts_whose_sign_they_agree_on": 4, "shifts_whose_sign_they_disagree_on": 0, "other_shifts_within_0.1_eV_of_zero_in_one_or_more": 1, "their_mean_span": "0.08 eV, or 6% of the shifts' mean size"}, "clean_face's_top_atoms'_binding_energies_in_r²SCAN_eV": ["O bonded to H and Si, 0.0 Å deep: 536.83", "C bonded to 4 Si, 2.3 Å deep: 287.61"], "structure": {"about": "In Å, with z along the outward normal. The atoms with lines are numbered, and the rest of the species and the slab's nearest atoms follow.", "cell_ang": [[10.652, 0.0, 0.0], [-5.326, 9.225, 0.0], [0.0, 0.0, 25.0]], "atoms": ["Al1 0.00 0.00 0.00", "C2 0.17 1.87 0.64", "C3 2.92 -0.35 0.76", "O4 -0.37 -0.15 -2.02", "C 1.58 -1.07 0.57", "H 3.71 -1.00 1.15", "H 3.28 0.11 -0.16", "H 2.82 0.48 1.48", "H 1.19 -1.32 1.57", "H 1.74 -2.08 0.15", "C -1.13 2.65 0.87", "H -1.80 2.10 1.55", "H -0.97 3.64 1.32", "H -1.72 2.81 -0.03", "H 0.90 2.51 0.13", "H 0.63 1.70 1.63", "C -1.81 -2.34 0.79", "C -1.66 -0.81 0.72", "H -2.08 -2.75 -0.19", "H -0.88 -2.82 1.10", "H -2.58 -2.66 1.49", "H -1.62 -0.43 1.75", "H -2.58 -0.36 0.32", "H -1.25 -0.60 -1.86", "Si -0.25 -0.04 -3.73", "H 1.95 -1.39 -1.49", "H -0.83 2.76 -1.61", "H -0.86 -3.47 -1.62", "H 4.47 -0.53 -1.67", "H 1.78 2.06 -1.66", "H -3.54 -1.09 -1.68", "O -2.76 -1.45 -2.14", "O -0.06 2.99 -2.14", "O 2.67 -1.53 -2.12", "O 2.53 1.62 -2.09", "H -3.59 -4.23 -1.67", "O -2.81 1.58 -2.11", "H -3.62 1.91 -1.68", "O -2.78 -4.55 -2.11", "O 5.24 -0.13 -2.11", "O -0.07 -3.17 -2.11", "C -1.12 -1.57 -4.36", "H 1.74 -4.29 -1.66", "C -1.13 1.50 -4.35", "O 2.56 -4.57 -2.10", "C 1.53 -0.01 -4.31", "H 4.41 2.63 -1.67"]}, "run_times": ["the ground state of a slab in VASP, in PBEsol and then r²SCAN and then HSE06, with its answer to a field (154 atoms): 1,020 s on 16 vCPUs (AMD EPYC).", "a core hole of a slab in VASP, in PBEsol and then r²SCAN and then HSE06, 4 runs (154 atoms): 686 to 859 s each on 16 vCPUs (AMD EPYC, Intel Xeon)."]}